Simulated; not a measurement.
{"formula": "MgRh2Ge", "space_group": "P4/mmm", "property": "optical response and colour of a metal", "method": {"name": "r²SCAN", "program": "dft", "known_error": "In our tests on 21 metals, its reflectance near 633 nm missed the measured one by 4 percentage points in the median, but by 19 to 28 in copper, TiN and AuAl₂, and in an earlier test by 38 in VN."}, "notes": ["The spectrum is that of independent particles, without local fields or spin–orbit coupling. The free electrons' damping isn't calculated, but taken as 0.1 eV. The transitions between bands are smeared by 0.1 eV, and their lifetimes, which would smooth peaks and dips, are left out.", "A reflectance is a flat surface's at normal incidence, and the colour is that of its mirror reflection in daylight. They and ε are means over polarisations. The film is free-standing and has that mean ε, and the sunlight is AM1.5G. The sphere is far smaller than the wavelength, and a value for a range is a mean over photon energy. The dip is the lowest clear local minimum from 390 to 750 nm, and its place is only rough.", "The lowest plasmon is taken as the first energy at which ε₁ rises through zero with an ε₂ under 2, or under 5 if that zero is sharp. The strongest peak of energy loss can lie far higher. Over 8 eV ε₁ often grazes zero, so the plasmon can be many eV wide, and another zero could have counted. Its energy hasn't been tested against measurement."], "values": {"unscreened_plasma_energy_of_free_electrons_eV": 3.56, "least_unscreened_plasma_energy_over_polarisations_eV": 3.11, "polarisation_of_plasmon_and_onset": "along c", "lowest_plasmon_eV": 19.32, "interband_onset_eV": null, "reflectance_percent": {"450 nm": 52, "550 nm": 49, "633 nm": 48, "650 nm": 48}, "permittivity_at_633_nm": {"ε1": 4.6, "ε2": 17}, "dip_in_reflectance": {"wavelength_nm": 610, "reflectance_percent": 48}, "interband_ε2": {"0.5 eV": 53, "0.75 eV": 25, "1 eV": 22, "1.25 eV": 24, "1.5 eV": 21, "2 eV": 17, "3 eV": 15, "5 eV": 7.0}, "colour_CIELAB": {"L*": 76, "a*": -1, "b*": -2, "C*": 3}, "sunlight_absorbed_by_an_opaque_piece_percent": 46, "daylight_through_a_10_nm_film_percent": 24, "width_of_hyperbolic_range_eV": 0.0, "absorption_of_a_small_sphere_in_water_um2_per_um3": {"400 to 700 nm": 14, "700 to 1350 nm": 6.2}, "mean_interband_ε2_from_800_to_2500_nm": 26}, "structure": {"cell": {"a": 4.215, "c": 3.132}, "sites": [["Mg", "1a", 0, 0, 0], ["Rh", "2e", 0, 0.5, 0.5], ["Ge", "1c", 0.5, 0.5, 0]], "relaxed_in": "r²SCAN", "starting_structure": "a calculated one from the Open Quantum Materials Database"}, "ground_state": {"method": "r²SCAN", "program": "dft", "energy_above_hull_meV_per_atom": 21, "magnetic_order": "none"}, "notes_on_the_results": {"notes": ["The free electrons' plasma energy is 3.56 eV (3.1 across c and 4.3 along c). The plasmon is given for light polarised along c, where the crystal conducts best. That polarisation's ε₁ first rises through zero at 1.10 eV, but with an ε₂ of 24 that is too damped to count as a plasmon. The lowest zero that is sharp, or has little loss, is the plasmon at 19.32 eV.", "Up to 8 eV, the mean ε₂ of the transitions between bands has a local peak of 10 at 5.7 eV. For light polarised along c, the ε₂ of the transitions between bands is already over 1 at 0.3 eV, the lowest energy that is looked at, so no onset is given. A clear window, in which it stays under 1 just above the plasmon, is looked for only where the plasmon lies under 5 eV.", "Between 0.5 and 5 eV, a small sphere of it in water absorbs with its most prominent peak at 3.96 eV, where its cross-section for each volume is 51 μm² per μm³ and ε is −0.02 + 6.2i for the polarisation that absorbs most. The sphere's plasmon needs ε₁ near −3.5 and a small ε₂.", "From 7.09 eV to 7.77 eV, ε₁ is negative for one polarisation and positive for another, and that is the widest of several such stretches. But to count as hyperbolic it has to be larger in size than ε₂ in both, and no such range is 0.05 eV wide. Within that stretch it comes nearest at 7.40 eV, where ε is 0.78 + 5.8i across c and −0.97 + 5.9i along c.", "The remaining notes are on the crystal's structure and ground state.", "The crystal lies 21 meV per atom above another structure of this formula, one from the Materials Project in space group Fm-3m."]}, "run_times": {"this_property": ["r²SCAN single point with independent-particle optics (4 atoms, 1,024 k-points, 59 bands, k·p interpolation between the k-points): 46 s on 4 vCPUs (AMD EPYC)."]}}